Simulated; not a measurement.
{"material": "amorphous SiO₂/largely crystalline HfO₂ with an oxide layer of 75% Nd and 25% In", "family": "dipole layers between amorphous silica and largely crystalline hafnia", "design": {"dopant": "In", "codopant": "Nd", "share": 75}, "added_cations_1e14_per_cm2": {"In": 1.81, "Nd": 5.44}, "method": "Learned potentials made this structure. NEP89 quenched the two films, and PET-MAD relaxed them, and then, with every mass set to 25 u, melted the middle of the stack at 5000 K, held it at 3200 K for 4.5 ps, cooled it to 1400 K in 9 ps and then to 100 K, and relaxed it. r²SCAN in our DFT code at 500 eV (PAW, Γ point, dipole correction) then relaxed it for up to 12 steps, towards 0.12 eV/Å. Atoms tagged 0 stayed where the potentials put them, and those tagged 2 moved as one body. The undoped stacks' and crystalline oxides' values were calculated beforehand in our DFT code, with the same PAW files. A threshold shift is the vacuum step of a blank, which is the same stack with a layer of HfO₂, less this stack's. The learned potential is poor for open 4f shells, so it melted La in place of Nd, and only the DFT relaxation tells the two apart. There Nd is trivalent, with its 4f electrons held in the core, so their levels are left out of the gap.", "check_against_measurements": "This method missed its check: for six elements, differences between mean shifts were 0.32 V off, where 0.25 was allowed and predicting no change gives 0.44. That supports a large change's direction, and not its size. The other quantities are unchecked. No measured shift was compared for In. No measured shift was compared for Nd.", "limits": "There is no silicon channel, gate metal or fixed charge, and the layer was put at the interface by hand. The potentials have no explicit long-range electrostatics. PET-MAD's energies favour large dipoles more than r²SCAN's do, so it probably exaggerates differences between layers. The slab's free faces can set its gap. The melt's height is fixed by an assumed volume for each oxide, which the added thickness mostly repeats.", "note": "This is one small glass. Its step scatters from glass to glass by 0.6 to 1.2 V, depending on the layer, so only the mean of many is a prediction. A state's shares are as our DFT code divides it among the atoms, and another division would give other shares.", "caution": "Some of these results are doubtful; see the notes after them.", "zero_of_the_shifts": "The blank only adds HfO₂ to HfO₂, which should shift nothing, yet its vacuum step lies 0.26 ± 0.05 V from that of the stack with no layer, for an unknown cause. So the zero of these shifts is unsure by about that much, and those from the blank were mostly more negative than the measured ones.", "threshold_shift_of_all_cells_V": {"mean": -0.506, "standard_error": 0.07, "cells": 128, "mean_from_the_stack_with_no_layer": -0.242}, "r2SCAN": {"vacuum_step_hafnia_less_silica_eV": -0.703, "slab_gap_eV": 3.832, "highest_filled_state_shares": {"O": 0.96, "Si": 0.0, "Hf": 0.04, "Nd": 0.0, "In": 0.0}, "lowest_empty_state_shares": {"O": 0.59, "Si": 0.06, "Hf": 0.04, "Nd": 0.08, "In": 0.23}, "threshold_shift_V": -0.592, "largest_force_left_eV_per_angstrom": 0.405, "dopants": {"In": {"effective_coordination_number": 4.4, "oxygen_bond_angstrom": 2.111, "share_of_its_oxygens_on_Si": 0.56, "share_of_its_oxygens_on_Hf": 0.33}, "Nd": {"effective_coordination_number": 5.64, "oxygen_bond_angstrom": 2.422, "share_of_its_oxygens_on_Si": 0.42, "share_of_its_oxygens_on_Hf": 0.68}}, "Si_O_Si_bridges": 41, "oxygens_on_one_Si": 14, "O_O_bonds": 0}, "structure_from_the_learned_potentials": {"cell_angstrom": [10.5, 10.5, 29.0], "elements": "O O Si O O O O Si O O O Si O O O Si O Si Si O O O O O O O Si O Si Si O O O Si O O Si O Si O Si O O O O Si O O Si O Si O O O O Si O O Si O O Si Si O O Si Si O Si Si O O O O Hf O O O O O O O O O Hf Hf O Hf Hf O O Hf O Hf O O O Hf O Hf Hf O O O O O O Hf Hf O O O Hf Hf O O Hf O Hf O O Hf O O O Hf O O O O Hf Hf O Hf O O O Hf O O O O Hf Hf Nd O Nd Nd O O O Nd Nd O Nd O O O In O O O O In", "tags": "10001001100001100100101100100110101011111001100111110011100001001111001122121112221222121112211211212121222122111212121122221221111222112111212111111111111111111111", "positions_angstrom": [[6.32, 8.59, 9.776], [10.329, 9.98, 5.277], [3.38, 1.358, 5.98], [6.757, 5.049, 8.174], [2.137, 8.29, 11.811], [6.169, 8.656, 5.477], [4.841, 9.188, 7.66], [5.234, 5.499, 12.124], [5.705, 1.181, 12.039], [3.032, 5.545, 5.052], [8.821, 7.913, 5.353], [7.364, 7.682, 6.021], [7.902, 3.769, 6.205], [8.586, 7.179, 9.99], [3.973, 1.936, 10.367], [0.332, 0.782, 6.096], [10.494, 8.426, 7.386], [5.647, 1.636, 10.497], [10.331, 9.633, 8.475], [9.469, 2.91, 8.202], [10.117, 3.193, 10.707], [4.723, 3.605, 8.802], [5.853, 5.426, 10.598], [5.799, 0.507, 9.358], [10.488, 4.592, 6.497], [1.016, 7.548, 5.087], [0.246, 3.224, 9.258], [3.54, 8.05, 5.715], [9.413, 3.357, 6.641], [9.84, 8.908, 13.947], [0.848, 2.2, 12.8], [0.295, 0.471, 7.699], [1.779, 2.611, 9.162], [10.304, 8.426, 5.755], [6.394, 5.655, 13.274], [1.853, 0.997, 5.66], [2.184, 9.391, 10.616], [7.555, 1.466, 15.324], [0.831, 8.234, 16.539], [8.691, 2.589, 12.856], [3.432, 2.542, 8.907], [9.912, 2.078, 5.774], [6.963, 6.157, 5.717], [6.611, 2.926, 10.175], [0.665, 4.806, 8.942], [3.625, 4.202, 5.818], [1.872, 6.428, 7.218], [2.029, 5.812, 11.278], [7.804, 8.266, 9.144], [3.678, 9.417, 9.964], [6.028, 4.305, 9.453], [0.932, 9.095, 9.59], [3.558, 1.579, 7.587], [3.666, 2.724, 5.129], [10.321, 4.684, 12.802], [5.125, 9.526, 9.205], [1.726, 0.314, 11.225], [4.324, 0.111, 5.514], [2.386, 6.914, 5.734], [5.187, 4.408, 6.186], [7.48, 7.823, 7.62], [2.683, 6.79, 12.351], [4.714, 9.126, 6.058], [2.556, 3.998, 7.042], [4.313, 6.84, 12.296], [1.363, 0.652, 12.78], [10.085, 3.128, 12.353], [0.853, 6.632, 16.331], [6.7, 4.818, 6.563], [1.29, 4.928, 7.454], [0.18, 10.156, 13.286], [8.812, 9.618, 9.041], [6.408, 5.756, 23.883], [1.158, 8.51, 22.123], [4.384, 2.846, 16.296], [1.149, 5.782, 21.931], [9.869, 9.22, 20.312], [1.158, 0.813, 18.438], [6.334, 3.682, 16.522], [4.661, 8.512, 22.111], [4.66, 0.537, 21.926], [6.408, 0.506, 23.879], [3.056, 9.177, 20.228], [2.905, 5.757, 23.877], [9.91, 9.63, 22.42], [8.156, 1.793, 23.516], [2.887, 3.888, 20.383], [8.156, 7.042, 23.513], [1.409, 2.238, 20.027], [5.068, 2.479, 14.458], [0.283, 3.846, 15.501], [4.658, 1.795, 23.51], [4.656, 3.26, 22.12], [4.987, 2.406, 20.103], [6.462, 4.022, 20.301], [9.907, 8.195, 23.948], [7.893, 6.585, 18.74], [8.376, 2.951, 20.019], [6.405, 8.197, 23.935], [6.635, 5.09, 18.114], [4.657, 7.047, 23.504], [8.093, 3.518, 18.159], [6.405, 2.947, 23.944], [4.575, 3.287, 18.399], [1.153, 3.258, 22.12], [9.904, 5.753, 23.883], [8.163, 8.507, 22.123], [9.822, 10.373, 18.687], [9.903, 4.377, 22.413], [9.904, 2.945, 23.941], [10.298, 8.935, 15.509], [9.832, 4.309, 20.347], [0.718, 2.456, 16.823], [2.904, 4.378, 22.413], [9.856, 1.581, 19.98], [2.911, 8.196, 23.934], [4.286, 7.672, 19.979], [9.911, 0.504, 23.892], [0.184, 5.666, 14.646], [4.91, 5.873, 18.922], [2.905, 2.946, 23.94], [2.91, 9.629, 22.409], [8.163, 0.531, 21.935], [4.658, 5.782, 21.928], [6.176, 8.508, 20.126], [1.156, 1.793, 23.512], [2.912, 0.505, 23.877], [8.203, 9.022, 13.952], [5.323, 1.046, 16.897], [6.678, 1.576, 19.414], [7.324, 1.662, 17.273], [6.407, 4.378, 22.414], [8.154, 3.254, 22.12], [1.154, 7.044, 23.512], [1.34, 3.525, 18.39], [4.345, 4.185, 12.321], [8.155, 5.781, 21.931], [3.11, 4.854, 18.588], [3.5, 4.767, 16.565], [3.232, 1.416, 19.842], [1.153, 0.535, 21.931], [4.721, 8.395, 18.039], [6.414, 9.63, 22.409], [6.809, 8.234, 18.275], [7.43, 3.693, 14.353], [2.582, 1.864, 16.369], [6.193, 0.099, 14.229], [3.912, 7.088, 15.804], [2.807, 0.726, 13.515], [8.702, 5.779, 14.967], [2.407, 6.601, 19.271], [3.305, 10.372, 17.974], [10.398, 6.437, 11.071], [2.347, 8.793, 16.402], [0.078, 6.979, 19.866], [7.864, 9.936, 17.914], [10.201, 7.457, 13.297], [9.471, 1.428, 17.217], [7.192, 7.18, 14.647], [2.218, 6.496, 13.898], [6.359, 6.639, 16.682], [5.523, 8.436, 14.801], [0.229, 8.601, 18.007], [3.901, 2.283, 12.74]]}, "structure_after_r2SCAN": {"cell_angstrom": [10.5, 10.5, 29.0], "elements": "O O Si O O O O Si O O O Si O O O Si O Si Si O O O O O O O Si O Si Si O O O Si O O Si O Si O Si O O O O Si O O Si O Si O O O O Si O O Si O O Si Si O O Si Si O Si Si O O O O Hf O O O O O O O O O Hf Hf O Hf Hf O O Hf O Hf O O O Hf O Hf Hf O O O O O O Hf Hf O O O Hf Hf O O Hf O Hf O O Hf O O O Hf O O O O Hf Hf O Hf O O O Hf O O O O Hf Hf Nd O Nd Nd O O O Nd Nd O Nd O O O In O O O O In", "tags": "10001001100001100100101100100110101011111001100111110011100001001111001122121112221222121112211211212121222122111212121122221221111222112111212111111111111111111111", "positions_angstrom": [[6.366, 8.592, 9.784], [10.329, 9.98, 5.277], [3.38, 1.358, 5.98], [6.757, 5.049, 8.174], [2.293, 8.414, 11.821], [6.169, 8.656, 5.477], [4.841, 9.188, 7.66], [5.249, 5.493, 12.139], [5.765, 1.132, 11.95], [3.032, 5.545, 5.052], [8.821, 7.913, 5.353], [7.364, 7.682, 6.021], [7.902, 3.769, 6.205], [8.637, 7.155, 9.963], [4.019, 1.914, 10.337], [0.332, 0.782, 6.096], [10.494, 8.426, 7.386], [5.679, 1.628, 10.422], [10.331, 9.633, 8.475], [9.469, 2.91, 8.202], [10.049, 3.315, 10.689], [4.723, 3.605, 8.802], [5.887, 5.409, 10.608], [5.855, 0.502, 9.288], [10.488, 4.592, 6.497], [1.016, 7.548, 5.087], [0.248, 3.211, 9.251], [3.54, 8.05, 5.715], [9.413, 3.357, 6.641], [10.102, 8.827, 13.683], [0.72, 2.176, 12.705], [0.295, 0.471, 7.699], [1.779, 2.609, 9.18], [10.304, 8.426, 5.755], [6.463, 5.694, 13.243], [1.853, 0.997, 5.66], [2.244, 9.434, 10.576], [7.841, 1.744, 15.33], [1.107, 8.34, 16.439], [8.504, 2.252, 12.722], [3.442, 2.525, 8.918], [9.912, 2.078, 5.774], [6.963, 6.157, 5.717], [6.648, 2.922, 10.124], [0.666, 4.797, 8.941], [3.625, 4.202, 5.818], [1.872, 6.428, 7.218], [1.845, 5.896, 11.382], [7.843, 8.25, 9.145], [3.734, 9.427, 9.922], [6.03, 4.302, 9.449], [0.979, 9.177, 9.564], [3.558, 1.579, 7.587], [3.666, 2.724, 5.129], [9.849, 4.484, 12.955], [5.173, 9.52, 9.19], [1.885, 0.411, 11.13], [4.324, 0.111, 5.514], [2.386, 6.914, 5.734], [5.187, 4.408, 6.186], [7.48, 7.823, 7.62], [2.641, 6.885, 12.355], [4.714, 9.126, 6.058], [2.556, 3.998, 7.042], [4.279, 6.794, 12.264], [1.439, 0.722, 12.656], [9.873, 2.96, 12.321], [1.023, 6.712, 16.432], [6.7, 4.818, 6.563], [1.29, 4.928, 7.454], [0.319, 10.117, 13.032], [8.817, 9.618, 9.044], [6.811, 6.176, 23.72], [1.561, 8.93, 21.959], [4.784, 3.168, 16.217], [1.552, 6.202, 21.768], [10.266, 9.524, 20.179], [1.547, 1.076, 18.349], [6.604, 4.182, 16.26], [5.064, 8.932, 21.948], [5.063, 0.957, 21.763], [6.811, 0.926, 23.715], [3.458, 9.582, 20.05], [3.308, 6.178, 23.714], [10.313, 10.05, 22.257], [8.559, 2.213, 23.352], [3.294, 4.222, 20.229], [8.56, 7.462, 23.35], [1.834, 2.551, 19.907], [5.427, 2.54, 14.404], [0.605, 4.031, 15.411], [5.061, 2.215, 23.346], [5.059, 3.681, 21.957], [5.383, 2.798, 19.954], [6.87, 4.458, 20.135], [10.31, 8.615, 23.784], [8.23, 6.892, 18.548], [8.774, 3.374, 19.856], [6.808, 8.617, 23.772], [6.891, 5.367, 17.96], [5.06, 7.467, 23.341], [8.367, 3.777, 17.963], [6.808, 3.367, 23.781], [5.07, 3.795, 18.276], [1.556, 3.678, 21.957], [10.308, 6.173, 23.72], [8.566, 8.927, 21.959], [10.216, 10.677, 18.59], [10.306, 4.797, 22.25], [10.307, 3.365, 23.777], [10.649, 8.789, 15.206], [10.188, 4.801, 20.158], [1.119, 2.68, 16.739], [3.307, 4.798, 22.25], [10.256, 2.0, 19.832], [3.314, 8.617, 23.771], [4.644, 8.041, 19.832], [10.314, 0.925, 23.729], [0.378, 5.847, 14.701], [5.206, 6.291, 18.779], [3.308, 3.366, 23.777], [3.314, 10.05, 22.246], [8.566, 0.951, 21.772], [5.062, 6.202, 21.764], [6.542, 8.802, 19.949], [1.559, 2.214, 23.349], [3.315, 0.926, 23.714], [8.494, 9.068, 13.738], [5.629, 1.468, 17.096], [7.116, 1.954, 19.443], [7.696, 1.818, 17.269], [6.81, 4.798, 22.251], [8.557, 3.674, 21.957], [1.557, 7.464, 23.348], [1.71, 3.815, 18.263], [4.362, 4.173, 12.314], [8.558, 6.201, 21.768], [3.423, 5.228, 18.441], [3.845, 5.125, 16.431], [3.672, 1.788, 19.595], [1.556, 0.955, 21.768], [5.056, 8.764, 17.861], [6.817, 10.05, 22.246], [7.154, 8.534, 18.108], [7.742, 3.938, 14.295], [2.99, 2.134, 16.292], [6.927, 0.365, 13.846], [4.309, 7.463, 15.766], [2.783, 0.875, 13.526], [8.881, 6.009, 14.972], [2.661, 6.937, 19.112], [3.669, 10.694, 17.833], [10.18, 6.005, 11.089], [2.61, 8.936, 16.357], [0.324, 7.225, 19.641], [8.194, 10.285, 17.83], [10.321, 7.359, 13.014], [9.874, 1.674, 17.098], [7.364, 7.361, 14.523], [2.255, 6.646, 13.936], [6.6, 7.008, 16.566], [5.862, 8.817, 14.608], [0.404, 8.88, 17.798], [4.092, 2.267, 12.853]]}, "notes_on_the_results": {"known_limit": "Where our DFT code holds a lanthanide's 4f shell in the core, it uses pslibrary's PAW files with an added f projector. That projector was set by agreement with VASP, so a repeat in VASP isn't wholly independent. "}, "run_times": ["melt and quench of 2 cells with the learned potential PET-MAD, 64 runs (164 atoms): 2,383 to 6,488 s each on 4 vCPUs (AMD EPYC, Intel Xeon).", "r²SCAN relaxation in our DFT code, 128 runs (164 atoms): 178 to 1,226 s each on 16 vCPUs (AMD EPYC, Intel Xeon).", "HSE06 single point in our DFT code, 4 runs (164 atoms): 500 to 1,017 s each on 16 vCPUs (AMD EPYC, Intel Xeon)."]}